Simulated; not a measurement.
{"formula": "TaMn2", "space_group": "P6_3/mmc", "property": "orbital make-up of the electronic states", "method": {"name": "r²SCAN, with Löwdin's projections of the states", "program": "our DFT code", "known_error": "In our tests on 61 crystals, our DFT code and VASP agreed within 0.05 eV on a centre and 1 point on a share nine times in ten, but another choice of orbitals often changes a share by 10 to 60% of itself, and typically moves a centre by 0.1 eV, or by 0.3 for an early metal's d and 0.7 for a metal's p."}, "notes": ["Our DFT code projects the states on free atoms' orbitals, made orthogonal by Löwdin's method, and our own script averages over energy, so counts and shares are approximate.", "A shell's centre is the mean energy of the middle 80% of its filled states, over all its element's atoms, and its marks are the means around their 10% and 90% points. Its count includes its share of the bonds, so a formally empty shell has one too.", "Energies are from the Fermi level, and states are counted down to −12 eV, or −17 for Ta 5d. A shell may have gaps between its marks, so its centre is a mean and needn't be a level. Weight in a distant band can pull a mark far out, and the centre too.", "Densities of states are of both spins, and are converged to about 5%, except beside narrow peaks and in dips. Those at the Fermi level are averaged over about 0.1 eV, so beside a steep edge they take in its tail.", "The rest of the states lies in shells that aren't named, such as most elements' outer s, or in no orbital, as between the atoms. Most metals' empty p shells aren't projected on, so their neighbours' counts and shares take in part of that weight.", "These states are calculated without spin–orbit coupling, which would split Ta 5d.", "The remaining notes are on the crystal's structure and ground state.", "A non-collinear magnetic order, of which none was calculated, may be lower.", "r²SCAN can give a metal moments that are too large, or that the real one lacks, and can choose the wrong order."], "caution": "The crystal's structure or ground state is in some doubt; see the notes after the results.", "values": {"filled_shells": {"Ta 5d": {"electrons_per_atom": 4.2, "centre_eV": -2.21, "lower_mark_eV": -4.6, "upper_mark_eV": -0.5}, "Mn 3d": {"electrons_per_atom": 5.7, "centre_eV": -2.81, "lower_mark_eV": -4.4, "upper_mark_eV": -0.9}}, "states_at_the_fermi_level_per_eV_per_atom": 0.78, "mean_states_per_eV_per_atom_in_ranges_from_the_fermi_level": {"−1.5 to 0 eV": 1.01, "−0.3 to 0 eV": 0.68, "0 to 0.3 eV": 0.74, "0 to 1.5 eV": 1.07}, "shares_at_the_fermi_level_percent": {"Mn 3d": 50, "Ta 5d": 39, "the rest": 11}, "states_at_the_fermi_level_per_eV_per_atom_of_its_element": {"Ta 5d": 0.91, "Mn 3d": 0.59}}, "structure": {"cell": {"a": 4.972, "c": 7.988}, "sites": [["Ta", "4f", "1/3", "2/3", 0.0683], ["Mn", "2a", 0, 0, 0], ["Mn", "6h", 0.8284, 0.6568, 0.25]], "relaxed_in": "r²SCAN", "starting_structure": "a calculated one from the Materials Project"}, "ground_state": {"method": "r²SCAN", "program": "our DFT code", "energy_above_hull_meV_per_atom": 0, "magnetic_order": "antiferromagnetic"}, "notes_on_the_results": {"notes": ["Within 1.5 eV of the Fermi level the density of states, per eV and atom and averaged over about 0.1 eV, is highest (1.50) at −1.25 eV. Within 1.5 eV of the Fermi level it is lowest (0.64) at −0.20 eV.", "The remaining notes are on the crystal's structure and ground state.", "In its magnetic order, a distortion strains the crystal by up to 1.1% and shifts atoms by up to 0.07 Å, which is averaged out in the structure that is given."]}, "run_times": {"this_property": ["Our DFT code, r²SCAN single point with density of states (24 atoms, 140 k-points, 936-point k-mesh for the density of states, spin-polarised): 3.0 min on 16 vCPUs (AMD EPYC)."]}}